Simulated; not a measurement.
{"formula": "YNiAl", "space_group": "P-62m", "property": "relaxed structure and ground state", "method": {"name": "r²SCANh", "program": "dft", "in_general": "The crystal is relaxed with density functional theory in a plane-wave PAW code, using r²SCANh, a hybrid of r²SCAN with a tenth of exact exchange, with spin. DFT starts from a learned potential's guess (PET-MAD or PET-OMat) where that lies near the starting structure, and from the starting structure too where the guess goes far. A few collinear magnetic orders are tried wherever a moment survives, and the relaxation keeps the starting symmetry unless such an order lowers it. All this is at 0 K, for perfectly ordered crystals, without zero-point energy, spin–orbit coupling, a Hubbard U or long-range dispersion forces. Here r²SCAN relaxes each crystal first and searches its magnetic orders. r²SCANh then relaxes it again on a coarser k-mesh, and its energy is corrected to the usual mesh by the change that r²SCAN shows between the two. That leaves an error of about 2 meV per atom in an insulator, and up to 20 in a metal. Where both functionals give a crystal no moments and a gap of over 0.15 eV, and r²SCAN shows that the coarser mesh displaces its structure, that is corrected in the same way.", "caveats": ["Elemental Ni's magnetic order and energy are in doubt, since its d orbitals have several states. In our tests in HSE06, a ferromagnet of lower symmetry lay 0.05 eV per atom below the cubic one that was compared."]}, "notes": ["r²SCANh began from r²SCAN's result, and ran on a coarser k-mesh. Its energy is corrected to the usual mesh by the change that r²SCAN shows between the two, which in a metal leaves it uncertain by 5 to 20 meV per atom.", "Elemental Ni's magnetic order and energy are in doubt, since its d orbitals have several states. In our tests in HSE06, a ferromagnet of lower symmetry lay 0.05 eV per atom below the cubic one that was compared."], "structure": {"cell": {"a": 6.96, "c": 3.866}, "sites": [["Y", "3f", 0.4167, 0, 0], ["Ni", "1a", 0, 0, 0], ["Ni", "2d", "1/3", "2/3", 0.5], ["Al", "3g", 0.7682, 0, 0.5]], "relaxed_in": "r²SCANh", "starting_structure": "a calculated one from the Materials Project", "before_relaxation": {"space_group": "P-62m", "cell": {"a": 6.938, "c": 3.888}, "sites": [["Y", "3f", 0.417, 0, 0], ["Ni", "1a", 0, 0, 0], ["Ni", "2d", "1/3", "2/3", 0.5], ["Al", "3g", 0.7675, 0, 0.5]]}}, "values": {"volume_Å3_per_atom": 18.02, "density_g_per_cm3": 5.36, "formation_energy_eV_per_atom": -0.598, "band_gap_eV": 0.0, "magnetic_order": "none"}, "notes_on_the_results": {"notes": ["Relaxed YNiAl: space group P-62m, 9 atoms in the primitive cell, 18.02 Å³ per atom, 5.36 g/cm³", "Neighbours: Y has 5 Ni (4 at 2.85 and 1 at 2.90 Å), 6 Al (2 at 3.12 and 4 at 3.17 Å) and 4 Y at 3.62 Å. Ni1 has 6 Al at 2.52 Å and 3 Y at 2.90 Å. Ni2 has 3 Al at 2.74 Å and 6 Y at 2.85 Å. Al has 4 Ni (2 at 2.52 and 2 at 2.74 Å), 2 Al at 2.79 Å and 6 Y (2 at 3.12 and 4 at 3.17 Å). The shortest Ni–Ni distance is 3.87 Å.", "Formation energy: −0.598 eV per atom, from hcp Y (space group P6_3/mmc, ferromagnetic in the lowest state that our search found in r²SCANh, unlike the real metal; the moments lower it by about 75 meV per atom), ferromagnetic fcc Ni (space group Fm-3m) and fcc Al (space group Fm-3m).", "Magnetism: no moments. No lower state with moments came from a search in r²SCAN, or from a start with high spins in r²SCANh.", "r²SCAN had relaxed the crystal to 18.05 Å³ per atom.", "Band gap (r²SCANh): none, so it is a metal."]}, "run_times": {"this_calculation": ["r²SCAN single point, 9 runs (9 atoms): from 5 s (112 k-points) to 31 s (637 k-points) on 4 vCPUs, summing to 2.0 min.", "r²SCAN relaxation, 2 runs (9 atoms, 5 steps): 35 s (637 k-points) and 37 s (270 k-points) on 4 vCPUs (Intel Xeon).", "r²SCANh single point, 3 runs (9 atoms, 112 k-points): from 64 s to 3.4 min (spin-polarised) on 16 vCPUs, summing to 7.0 min.", "r²SCANh relaxation, 3 runs (9 atoms, 112 k-points): from 3.8 min (5 steps) to 16 min (spin-polarised, 8 steps) on 16 vCPUs (Intel Xeon), summing to 34 min.", "Together these used 11 vCPU-hours."]}}